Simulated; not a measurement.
{"formula": "C8H10Br3NO8Pb", "space_group": "P-1", "property": "band gap", "method": {"name": "HSE06, without phonons or spin–orbit coupling, but for the values that name the coupling", "program": "dft", "known_error": "In our tests on 150 semiconductors to which it gave 1 to 4 eV, HSE06 missed the measured gap by 0.3 eV on average, and was up to about 1 eV too narrow in ionic ones."}, "notes": ["The change that spin–orbit coupling makes to the gap is from HSE06 made self-consistent with it.", "If this is a halide perovskite, its gap with the coupling is far too narrow: in our tests by 0.5 eV with germanium, and in static cubic cells by 1.1 to 2.1 with tin and 1.5 with lead.", "Coordinates of k are in the reciprocal axes of the conventional cell."], "structure": {"cell": {"a": 7.385, "b": 9.079, "c": 12.404, "alpha": 70.18, "beta": 73.21, "gamma": 67.13}, "sites": [["N", "2i", 0.2359, 0.0132, 0.0869], ["H", "2i", 0.0504, 0.3275, 0.2369], ["H", "2i", 0.1511, 0.6888, 0.7695], ["H", "2i", 0.166, 0.7051, 0.5962], ["H", "2i", 0.1475, -0.0072, 0.3282], ["H", "2i", 0.1362, 0.1061, 0.1219], ["H", "2i", 0.2655, 0.7907, 0.4725], ["H", "2i", 0.2764, 0.9004, 0.1431], ["H", "2i", 0.3114, 0.0559, 0.3276], ["H", "2i", 0.3056, 0.3856, 0.6746], ["H", "2i", 0.4839, 0.7563, 0.3098], ["Pb", "2i", 0.355, 0.4549, 0.4096], ["C", "2i", 0.0041, 0.6828, 0.2862], ["C", "2i", 0.1247, 0.1681, 0.7889], ["C", "2i", 0.1275, 0.1618, 0.9014], ["C", "2i", 0.237, 0.02, 0.976], ["C", "2i", 0.2402, 0.0315, 0.7455], ["C", "2i", 0.3536, 0.8855, 0.9265], ["C", "2i", 0.3567, 0.8893, 0.8134], ["C", "2i", 0.4884, 0.7485, 0.7597], ["O", "2i", 0.03, 0.745, 0.7354], ["O", "2i", 0.0638, 0.4317, 0.652], ["O", "2i", 0.1745, 0.6885, 0.2821], ["O", "2i", 0.27, 0.6828, 0.5279], ["O", "2i", 0.2806, 0.9525, 0.3458], ["O", "2i", 0.3401, 0.2484, 0.2941], ["O", "2i", 0.4177, 0.64, 0.7642], ["O", "2i", 0.4443, 0.3613, 0.6823], ["Br", "2i", 0.026, 0.6471, 0.0434], ["Br", "2i", 0.2426, 0.0445, 0.5884], ["Br", "2i", 0.489, 0.3066, 0.9803]], "relaxed_in": "r²SCAN+rVV10", "starting_structure": "a measured one from the Crystallography Open Database"}, "values": {"band_gap_eV": 3.88, "gap_type": "direct", "valence_top_at": "zone-boundary point k = (0.5, 0.5, 0.5)", "conduction_bottom_at": "zone-boundary point k = (0.5, 0.5, 0.5)", "least_direct_gap_eV": 3.88, "band_gap_with_spin_orbit_eV": 3.8, "gap_type_with_spin_orbit": "indirect, but nearly direct", "least_direct_gap_with_spin_orbit_eV": 3.81}, "ground_state": {"method": "r²SCAN+rVV10", "program": "dft", "energy_above_hull_meV_per_atom": 199, "band_gap_eV": 3.02, "band_gap_with_spin_orbit_eV": 2.99, "magnetic_order": "none"}, "notes_on_the_results": {"notes": ["The remaining notes are on the crystal's structure and ground state.", "Its volume ends 6% smaller than in the measured structure from which it began. The calculation leaves out thermal and zero-point expansion."]}, "run_times": {"this_property": ["HSE06 single point with band energies (62 atoms, 12 k-points, bands at 6 k-points): 38 s on 32 vCPUs (AMD EPYC).", "HSE06 single point with band energies (62 atoms, 6 k-points, bands at 1 k-point): 23 s on 16 vCPUs (AMD EPYC).", "HSE06+SOC single point with band energies (62 atoms, 6 k-points, bands at 1 k-point): 84 s on 32 vCPUs (AMD EPYC).", "Together these used 71 vCPU-minutes."]}}